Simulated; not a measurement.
{"formula": "Sr2LaPaBi4", "space_group": "P2/m", "property": "Bader charges", "method": {"name": "r²SCAN+rVV10, with Bader's analysis of the density", "program": "our DFT code", "known_error": "In our tests on over 100 crystals, our DFT code's and VASP's mean charges of an element differed by 0.01 e in the median, and by about 0.3 e at most, in perchlorates, where our DFT code's match a calculation with all the electrons."}, "notes": ["Sites are numbered by element in the order of the structure's list, and are given only where an element's atoms differ by 0.05 e or more.", "A Bader charge is not an oxidation state: in a salt it's usually smaller, and in an alloy it also counts how the atoms share the space.", "Our own script averages the atoms' charges, and gives any maximum of the density on a bond between two like atoms of a non-metal or metalloid to those atoms.", "The values leave out spin–orbit coupling.", "The remaining notes are on the crystal's structure and ground state.", "Few compounds of Pa have been made, so a missing competing phase is likelier than usual.", "The ground state's two gaps alone don't show whether spin–orbit coupling has inverted the bands.", "Without spin–orbit coupling, the gap in r²SCAN+rVV10 of a compound of Pb, Bi or Po can be far wider than the real one, as it is in PbTe and Bi₂Te₃.", "With spin–orbit coupling a gap in r²SCAN+rVV10 is usually too narrow, unless the bands are inverted, so it needn't be nearer the real one than the gap without."], "values": {"mean_charges_e": {"Sr": 1.4, "La": 1.55, "Pa": 1.66, "Bi": -1.5}, "charges_of_unlike_sites_e": {"Bi1": -1.53, "Bi2": -1.47}, "mean_basin_volumes_Å3": {"Sr": 21.5, "La": 24.9, "Pa": 25.2, "Bi": 49.1}}, "structure": {"cell": {"a": 8.076, "b": 4.673, "c": 8.121, "beta": 109.23}, "sites": [["Sr", "1a", 0, 0, 0], ["Sr", "1e", 0.5, 0.5, 0], ["La", "1f", 0, 0.5, 0.5], ["Pa", "1g", 0.5, 0, 0.5], ["Bi", "2m", 0.2588, 0, 0.7305], ["Bi", "2n", 0.271, 0.5, 0.2752]], "relaxed_in": "r²SCAN+rVV10", "starting_structure": "a calculated one from the Alexandria database"}, "ground_state": {"method": "r²SCAN+rVV10", "program": "our DFT code", "energy_above_hull_meV_per_atom": 14, "magnetic_order": "none"}, "run_times": {"this_property": ["Our DFT code, r²SCAN+rVV10 single point with Bader charges (8 atoms, 128 k-points): 80 s on 4 vCPUs (Intel Xeon)."]}}